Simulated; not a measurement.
{"series": "Mo_ad in monolayer MoS₂", "what_changes": "the biaxial strain", "about": "These values are gathered from the members' own records, and the series may have further members that aren't given here. A pair of members is compared in the methods that have both. The methods disagree on it if two put it in opposite orders, each by more than any stated margin, and it's otherwise too close to tell if one is within that margin. Signs are counted likewise. A percentage is null where the mean size is within the margin. Agreement between methods doesn't show that they're right.", "quantities": [{"quantity": "the neutral defect's formation energy, with every element from its own phase, in eV", "methods_and_checks": ["Plane-wave DFT, of single defects or pairs in free-standing monolayers, in cells of 72 to 252 sites at Γ, with no spin–orbit coupling. Each charge's lowest shape and spin was searched for, and charged cells are corrected to a lone defect. HSE06, r²SCAN+rVV10 and rev-vdW-DF2 are relaxed on their own lattices. The screened hybrid, whose exact exchange follows the sheet's screening, is a single point on HSE06's structure. X_Y is X on a site of Y, v a vacancy, ad an adatom and i an interstitial. The levels missed their lab check, by about 15% of the gap against 12 that were measured on substrates, and ordered those no better than chance. HSE06's type of doping was right in 24 of 26 cases. No formation energy was checked against a measurement."], "members": [{"member": "-2%", "note": "At the charge 0 the same atoms were 1.3 eV lower as another defect, in HSE06, which isn't counted.", "HSE06": 4.7, "r²SCAN+rVV10": 4.91, "rev-vdW-DF2": 5.42}, {"member": "0%", "note": "At the charge 0, r²SCAN+rVV10 has another shape or spin than HSE06, and rev-vdW-DF2 starts from that. At the charge 0 the same atoms were 1.1 eV lower as another defect, in HSE06, which isn't counted.", "HSE06": 4.63, "r²SCAN+rVV10": 4.8, "rev-vdW-DF2": 5.03}, {"member": "+2%", "note": "At the charge 0, r²SCAN+rVV10 has another shape or spin than HSE06, and rev-vdW-DF2 starts from that. At the charge 0 the same atoms were 0.7 eV lower as another defect, in HSE06, which isn't counted.", "HSE06": 4.33, "r²SCAN+rVV10": 4.55, "rev-vdW-DF2": 4.46}, {"member": "+4%", "note": "The defect overlaps its images, so this value depends on the cell's size. At the charge 0 the same atoms were 1.1 eV lower as another defect, in HSE06, which isn't counted.", "HSE06": 3.92}], "agreement": {"margin": 0.1, "all methods": {"on_each_member's_sign": {"agree": 3, "disagree": 0}, "on_each_pair's_order": {"agree": 2, "disagree": 0, "too_close_to_tell": 1}}, "r²SCAN+rVV10 against HSE06": {"on_each_member's_sign": {"agree": 3, "disagree": 0}, "on_each_pair's_order": {"agree": 2, "disagree": 0, "too_close_to_tell": 1}, "mean_difference": 0.2, "mean_absolute_difference_as_percent_of_the_mean_size": 4.4, "mean_absolute_difference_in_changes_between_members_as_percent_of_their_mean_size": 13.5}, "rev-vdW-DF2 against HSE06": {"on_each_member's_sign": {"agree": 3, "disagree": 0}, "on_each_pair's_order": {"agree": 2, "disagree": 0, "too_close_to_tell": 1}, "mean_difference": 0.417, "mean_absolute_difference_as_percent_of_the_mean_size": 9.2, "mean_absolute_difference_in_changes_between_members_as_percent_of_their_mean_size": 159.5}}}, {"quantity": "the (+1/0) level, in eV above the middle of each method's own gap", "methods_and_checks": ["Plane-wave DFT, of single defects or pairs in free-standing monolayers, in cells of 72 to 252 sites at Γ, with no spin–orbit coupling. Each charge's lowest shape and spin was searched for, and charged cells are corrected to a lone defect. HSE06, r²SCAN+rVV10 and rev-vdW-DF2 are relaxed on their own lattices. The screened hybrid, whose exact exchange follows the sheet's screening, is a single point on HSE06's structure. X_Y is X on a site of Y, v a vacancy, ad an adatom and i an interstitial. The levels missed their lab check, by about 15% of the gap against 12 that were measured on substrates, and ordered those no better than chance. HSE06's type of doping was right in 24 of 26 cases. No formation energy was checked against a measurement."], "members": [{"member": "-2%", "note": "HSE06's gap is 2.50 eV. At the charge 0 the same atoms were 1.3 eV lower as another defect, in HSE06, which isn't counted.", "HSE06": 0.22, "screened hybrid": 0.11, "r²SCAN+rVV10": 0.08, "rev-vdW-DF2": 0.13}, {"member": "0%", "note": "HSE06's gap is 2.22 eV. At the charge 0, r²SCAN+rVV10 has another shape or spin than HSE06, and rev-vdW-DF2 starts from that. At the charge 0 the same atoms were 1.1 eV lower as another defect, in HSE06, which isn't counted.", "HSE06": 0.44, "screened hybrid": 0.33, "r²SCAN+rVV10": 0.24, "rev-vdW-DF2": -0.05}, {"member": "+2%", "note": "HSE06's gap is 1.75 eV. At the charge 0, r²SCAN+rVV10 has another shape or spin than HSE06, and rev-vdW-DF2 starts from that. At the charge 0 the same atoms were 0.7 eV lower as another defect, in HSE06, which isn't counted.", "HSE06": 0.36, "screened hybrid": 0.35, "r²SCAN+rVV10": 0.17, "rev-vdW-DF2": -0.42}, {"member": "+4%", "note": "HSE06's gap is 1.29 eV. The defect overlaps its images, so this value depends on the cell's size. At the charge +1, r²SCAN+rVV10 has another shape or spin than HSE06, and rev-vdW-DF2 starts from that. At the charge 0 the same atoms were 1.1 eV lower as another defect, in HSE06, which isn't counted.", "HSE06": 0.14, "screened hybrid": 0.15}], "agreement": {"margin": 0.1, "all methods": {"on_each_member's_sign": {"agree": 1, "disagree": 1, "too_close_to_tell": 2}, "on_each_pair's_order": {"agree": 2, "disagree": 2, "too_close_to_tell": 2}}, "screened hybrid against HSE06": {"on_each_member's_sign": {"agree": 4, "disagree": 0}, "on_each_pair's_order": {"agree": 4, "disagree": 0, "too_close_to_tell": 2}, "mean_difference": -0.055, "mean_absolute_difference_as_percent_of_the_mean_size": 20.7, "mean_absolute_difference_in_changes_between_members_as_percent_of_their_mean_size": 44.2}, "r²SCAN+rVV10 against HSE06": {"on_each_member's_sign": {"agree": 2, "disagree": 0, "too_close_to_tell": 1}, "on_each_pair's_order": {"agree": 1, "disagree": 0, "too_close_to_tell": 2}, "mean_difference": -0.177, "mean_absolute_difference_as_percent_of_the_mean_size": 52.0, "mean_absolute_difference_in_changes_between_members_as_percent_of_their_mean_size": 27.3}, "rev-vdW-DF2 against HSE06": {"on_each_member's_sign": {"agree": 1, "disagree": 1, "too_close_to_tell": 1}, "on_each_pair's_order": {"agree": 0, "disagree": 2, "too_close_to_tell": 1}, "mean_difference": -0.453, "mean_absolute_difference_as_percent_of_the_mean_size": 133.3, "mean_absolute_difference_in_changes_between_members_as_percent_of_their_mean_size": 313.6}}}, {"quantity": "the (0/-1) level, in eV above the middle of each method's own gap", "methods_and_checks": ["Plane-wave DFT, of single defects or pairs in free-standing monolayers, in cells of 72 to 252 sites at Γ, with no spin–orbit coupling. Each charge's lowest shape and spin was searched for, and charged cells are corrected to a lone defect. HSE06, r²SCAN+rVV10 and rev-vdW-DF2 are relaxed on their own lattices. The screened hybrid, whose exact exchange follows the sheet's screening, is a single point on HSE06's structure. X_Y is X on a site of Y, v a vacancy, ad an adatom and i an interstitial. The levels missed their lab check, by about 15% of the gap against 12 that were measured on substrates, and ordered those no better than chance. HSE06's type of doping was right in 24 of 26 cases. No formation energy was checked against a measurement."], "members": [{"member": "-2%", "note": "HSE06's gap is 2.50 eV. At the charge 0 the same atoms were 1.3 eV lower as another defect, in HSE06, which isn't counted.", "HSE06": 1.25, "screened hybrid": 1.16, "r²SCAN+rVV10": 0.97, "rev-vdW-DF2": 0.49}, {"member": "0%", "note": "HSE06's gap is 2.22 eV. At the charge 0, r²SCAN+rVV10 has another shape or spin than HSE06, and rev-vdW-DF2 starts from that. At the charge 0 the same atoms were 1.1 eV lower as another defect, in HSE06, which isn't counted.", "HSE06": 1.28, "screened hybrid": 1.17, "r²SCAN+rVV10": 1.02, "rev-vdW-DF2": 0.82}, {"member": "+2%", "note": "HSE06's gap is 1.75 eV. At the charge 0, r²SCAN+rVV10 has another shape or spin than HSE06, and rev-vdW-DF2 starts from that. At the charge 0 the same atoms were 0.7 eV lower as another defect, in HSE06, which isn't counted. At the charge -1 the same atoms were 0.9 eV lower as another defect, in r²SCAN+rVV10's rough search, which isn't counted.", "HSE06": 1.0, "screened hybrid": 0.91, "r²SCAN+rVV10": 0.66, "rev-vdW-DF2": 0.7}, {"member": "+4%", "note": "HSE06's gap is 1.29 eV. The defect overlaps its images, so this value depends on the cell's size. At the charge 0 the same atoms were 1.1 eV lower as another defect, in HSE06, which isn't counted. At the charge -1 the same atoms were 0.8 eV lower as another defect, in r²SCAN+rVV10's rough search, which isn't counted.", "HSE06": 0.61, "screened hybrid": 0.52}], "agreement": {"margin": 0.1, "all methods": {"on_each_member's_sign": {"agree": 4, "disagree": 0}, "on_each_pair's_order": {"agree": 4, "disagree": 1, "too_close_to_tell": 1}}, "screened hybrid against HSE06": {"on_each_member's_sign": {"agree": 4, "disagree": 0}, "on_each_pair's_order": {"agree": 5, "disagree": 0, "too_close_to_tell": 1}, "mean_difference": -0.095, "mean_absolute_difference_as_percent_of_the_mean_size": 9.2, "mean_absolute_difference_in_changes_between_members_as_percent_of_their_mean_size": 2.7}, "r²SCAN+rVV10 against HSE06": {"on_each_member's_sign": {"agree": 3, "disagree": 0}, "on_each_pair's_order": {"agree": 2, "disagree": 0, "too_close_to_tell": 1}, "mean_difference": -0.293, "mean_absolute_difference_as_percent_of_the_mean_size": 24.9, "mean_absolute_difference_in_changes_between_members_as_percent_of_their_mean_size": 28.6}, "rev-vdW-DF2 against HSE06": {"on_each_member's_sign": {"agree": 3, "disagree": 0}, "on_each_pair's_order": {"agree": 1, "disagree": 1, "too_close_to_tell": 1}, "mean_difference": -0.507, "mean_absolute_difference_as_percent_of_the_mean_size": 43.1, "mean_absolute_difference_in_changes_between_members_as_percent_of_their_mean_size": 164.3}}}]}